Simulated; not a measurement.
{"formula": "SnSe", "space_group": "Pnma", "property": "relaxed structure and ground state", "method": {"name": "rev-vdW-DF2", "program": "VASP 6.6.1", "in_general": "The crystal is relaxed with density functional theory in VASP, a plane-wave PAW code, using rev-vdW-DF2, a nonlocal van der Waals functional, with spin. DFT starts from a learned potential's guess (PET-MAD or PET-OMat) where that lies near the starting structure, and from the starting structure too where the guess goes far. A few collinear magnetic orders are tried wherever a moment survives, and the relaxation keeps the starting symmetry unless such an order lowers it. All this is at 0 K, for perfectly ordered crystals, without zero-point energy, spin–orbit coupling or a Hubbard U. VASP gives the energies, forces and stresses, and our own optimiser moves the atoms and the cell, with the stress corrected for the finite cutoff."}, "values": {"volume_Å3_per_atom": 27.26, "density_g_per_cm3": 6.02, "formation_energy_eV_per_atom": -0.473, "band_gap_eV": 0.52, "least_direct_gap_eV": 0.72, "magnetic_order": "none"}, "structure": {"cell": {"a": 11.628, "b": 4.193, "c": 4.473}, "sites": [["Sn", "4c", 0.1191, 0.25, 0.1074], ["Se", "4c", 0.3561, 0.25, 0.0252]], "relaxed_in": "rev-vdW-DF2", "starting_structure": "a calculated one from the Materials Project", "before_relaxation": {"space_group": "Pnma", "cell": {"a": 11.664, "b": 4.126, "c": 4.701}, "sites": [["Sn", "4c", 0.1188, 0.25, 0.1234], ["Se", "4c", 0.3514, 0.25, 0.0092]]}}, "notes_on_the_results": {"notes": ["Relaxed SnSe: space group Pnma, 8 atoms in the primitive cell, 27.26 Å³ per atom, 6.02 g/cm³", "Neighbours: Sn has 6 Se (3 at 2.78 to 2.82 and 3 at 3.36 to 3.47 Å) and 2 Sn at 3.60 Å. Se has 6 Sn (3 at 2.78 to 2.82 and 3 at 3.36 to 3.47 Å).", "The strongest bonds, judged by their lengths, form layers, and the shortest contact between those is Sn–Se at 3.47 Å.", "Formation energy: −0.473 eV per atom, from grey Sn (space group Fd-3m) and trigonal Se (space group P3_121).", "Magnetism: no moments survive from a start with parallel spins.", "Band gap (rev-vdW-DF2): 0.52 eV, indirect, from a point near k = (0, 0, 0.36) to a point near k = (0, 0.33, 0). The least direct gap is 0.72 eV, at a point near k = (0, 0.33, 0). Here k is in the reciprocal axes of the conventional cell."]}, "run_times": {"this_calculation": ["VASP, rev-vdW-DF2 single point (8 atoms, 24 k-points, spin-polarised, light settings): 58 s on 16 vCPUs (AMD EPYC).", "The learned potential PET-OMat, finite-difference Hessian to precondition DFT's relaxation, 2 runs (8 atoms): 12 s each on 4 vCPUs (AMD EPYC).", "VASP, rev-vdW-DF2 relaxation, 2 runs (8 atoms): 2.2 min (48 k-points, 5 steps) and 2.2 min (100 k-points, 4 steps) on 16 vCPUs (AMD EPYC).", "VASP, rev-vdW-DF2 single point with band energies (8 atoms, 100 k-points, bands at 160 k-points): 3.3 min on 16 vCPUs (AMD EPYC).", "Together these used 2.4 vCPU-hours."]}}